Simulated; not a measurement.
{"formula": "Cr2Mn4Zn3N3", "space_group": "C2/c", "property": "orbital make-up of the electronic states", "method": {"name": "r²SCAN, with Löwdin's projections of the states", "program": "our DFT code", "known_error": "In our tests on 61 crystals, our DFT code and VASP agreed within 0.05 eV on a centre and 1 point on a share nine times in ten, but another choice of orbitals often changes a share by 10 to 60% of itself, and typically moves a centre by 0.1 eV, or by 0.3 for an early metal's d and 0.7 for a metal's p."}, "notes": ["Our DFT code projects the states on free atoms' orbitals, made orthogonal by Löwdin's method, and our own script averages over energy, so counts and shares are approximate.", "A shell's centre is the mean energy of the middle 80% of its filled states, over all its element's atoms, and its marks are the means around their 10% and 90% points. Its count includes its share of the bonds, so a formally empty shell has one too.", "What a shell has below the lowest energy that is counted, as in the 2s bands of N, O and F, is left out, so its count can be short.", "In our tests against measurement (in arXiv:1505.05245 and arXiv:2007.11150), r²SCAN put the d states of Zn and Cd 1.6 to 3.2 eV too high.", "Energies are from the Fermi level, and states are counted down to −12 eV, or −17 for Zn 3d. A shell may have gaps between its marks, so its centre is a mean and needn't be a level. Weight in a distant band can pull a mark far out, and the centre too.", "Densities of states are of both spins, and are converged to about 5%, except beside narrow peaks and in dips. Those at the Fermi level are averaged over about 0.1 eV, so beside a steep edge they take in its tail.", "The rest of the states lies in shells that aren't named, such as most elements' outer s, or in no orbital, as between the atoms. Most metals' empty p shells aren't projected on, so their neighbours' counts and shares take in part of that weight.", "The remaining notes are on the crystal's structure and ground state.", "r²SCAN can give a metal moments that are too large, or that the real one lacks, and can choose the wrong order.", "r²SCAN's large moments on Mn made several metals' volumes over 5% too large in our tests."], "structure": {"cell": {"a": 8.572, "b": 4.991, "c": 13.614, "beta": 102.23}, "sites": [["Cr", "8f", 0.0559, 0.085, 0.9125], ["Mn", "8f", 0.1122, 0.4197, 0.0882], ["Mn", "8f", 0.2196, 0.4139, 0.4117], ["Zn", "4e", 0, 0.5844, 0.25], ["Zn", "8f", 0.1661, 0.0826, 0.2493], ["N", "4c", 0.25, 0.25, 0], ["N", "8f", 0.0805, 0.2415, 0.4999]], "relaxed_in": "r²SCAN", "starting_structure": "a calculated one from the Open Quantum Materials Database"}, "values": {"filled_shells": {"Cr 3d": {"electrons_per_atom": 4.9, "centre_eV": -2.52, "lower_mark_eV": -6.1, "upper_mark_eV": -0.9}, "Mn 3d": {"electrons_per_atom": 5.5, "centre_eV": -3.07, "lower_mark_eV": -6.0, "upper_mark_eV": -1.0}, "Zn 3d": {"electrons_per_atom": 10.0, "centre_eV": -7.41, "lower_mark_eV": -7.8, "upper_mark_eV": -7.0}, "N 2p": {"electrons_per_atom": 4.4, "centre_eV": -5.42, "lower_mark_eV": -7.4, "upper_mark_eV": -1.6}}, "states_at_the_fermi_level_per_eV_per_atom": 0.29, "mean_states_per_eV_per_atom_in_ranges_from_the_fermi_level": {"−1.5 to 0 eV": 0.56, "−0.3 to 0 eV": 0.29, "0 to 0.3 eV": 0.35, "0 to 1.5 eV": 0.4}, "shares_at_the_fermi_level_percent": {"Mn 3d": 42, "Cr 3d": 23, "N 2p": 11, "Zn 3d": 1, "the rest": 23}, "states_at_the_fermi_level_per_eV_per_atom_of_its_element": {"Cr 3d": 0.4, "Mn 3d": 0.37, "Zn 3d": 0.007, "N 2p": 0.13}}, "ground_state": {"method": "r²SCAN", "program": "our DFT code", "energy_above_hull_meV_per_atom": 69, "magnetic_order": "antiferromagnetic"}, "notes_on_the_results": {"notes": ["Within 1.5 eV of the Fermi level the density of states, per eV and atom and averaged over about 0.1 eV, is highest (0.88) at −1.45 eV. Within 1.5 eV of the Fermi level it is lowest (0.24) at −0.10 eV."]}, "run_times": {"this_property": ["Our DFT code, r²SCAN single point with density of states (24 atoms, 9×9×9 k-mesh, 16×16×16 k-mesh for the density of states, spin-polarised): 41 min on 16 vCPUs (Intel Xeon)."]}}